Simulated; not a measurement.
{"formula": "Zn2MnSe3", "space_group": "Cc", "property": "lattice thermal conductivity", "of": {"temperature_K": 300}, "method": {"name": "the phonons' Boltzmann equation with three-phonon, four-phonon and isotope scattering but none by spins, and wave-like tunnelling between branches, on forces from r²SCAN", "program": "The DFT code, phono3py 4.13 and FourPhonon 1.3, with our own scripts for the force constants", "known_error": "In our test of r²SCAN near 300 K on 44 crystals that are bonded in three dimensions, it lay typically 13% above single crystals' measured values and 50% above polycrystals', and one in ten was off by a factor of 2. None of those was a metal or a magnet, or held hydrogen."}, "notes": ["The conductivity is a mean over directions, for the perfect lattice as it is at 0 K, whether or not that survives to this temperature.", "The force constants were fitted to the forces in 70 randomly displaced supercells, with Born charges found by perturbation theory with PBEsol+U, on the crystal as relaxed in that, with a U of 3.9 eV on Mn.", "The strongest bonds set the cubic forces' share, which says little of a loosely held atom.", "The carriers' medians are weighted by the heat that each mode carries, and that of the free path needn't be the product of the other two. These medians follow whichever modes still carry the heat, so more scattering can raise them.", "Branches are counted from the lowest at each wavevector.", "The phonons' mesh has 810 wavevectors, and a listed mode's share of the heat is that of all its equivalent wavevectors together. The modes nearest Γ also stand for the longer waves that the mesh misses, so their shares, and those of the lowest frequencies, depend on the mesh. The four-phonon rates are sampled at random, so the lifetime and share of a mode that is scattered mostly that way can be far off.", "Tunnelling between branches is in the conductivity, and is left out of the shares of the heat and of the medians.", "This cell is nearly made up of copies of a smaller one, whose branches it folds together, so tunnelling's share isn't settled. In our test, on structures that a learned potential relaxed and with its forces, practically pure MgO, Si and AlN in cells of 16 to 64 atoms got 11 to 25% less conductivity than in their own cells, and up to 22% of it counted as tunnelling, against under 1%.", "The crystal is taken as perfectly ordered, and any mixing of its elements on one kind of site, as in a solid solution, would usually lower the conductivity, and greatly if their masses differ widely.", "An element's sites are numbered in the order in which the structure lists them.", "The heat capacity and the diffusivity too are the vibrations' alone.", "Wavevectors q are in the reciprocal axes of the conventional cell.", "The remaining notes are on the crystal's structure and ground state.", "r²SCAN can choose the wrong magnetic order, or give one to a crystal that really has none."], "caution": "The crystal's structure or ground state is in some doubt; see the notes after the results.", "structure": {"cell": {"a": 7.024, "b": 12.175, "c": 6.989, "beta": 109.31}, "sites": [["Zn", "4a", -0.0001, 0.0835, -0.0004], ["Zn", "4a", 0, 0.2474, 0.5], ["Mn", "4a", 0.0007, 0.4165, 0.9994], ["Se", "4a", 0.1184, 0.0822, 0.3721], ["Se", "4a", 0.1285, 0.2461, 0.8731], ["Se", "4a", 0.1297, 0.412, 0.3807]], "relaxed_in": "r²SCAN", "starting_structure": "a calculated one from the Alexandria database"}, "values": {"conductivity_W_per_m_K": 11, "conductivity_by_axis_W_per_m_K": {"a": 12, "b": 11, "c": 12}, "isotopically_pure_conductivity_W_per_m_K": 12, "conductivity_in_100_nm_grains_W_per_m_K": 5.1, "conductivity_by_axis_within_one_100_nm_grain_W_per_m_K": {"a": 5.3, "b": 4.8, "c": 5.3}, "frequency_below_which_heat_is_carried_in_100_nm_grains_cm-1": {"50%": 55, "90%": 119}, "percent_of_heat_by_the_lowest_three_branches_in_100_nm_grains": 50, "lattice_thermal_diffusivity_mm2_per_s": 6.9, "isochoric_heat_capacity_MJ_per_m3_K": 1.67, "heat_carriers": {"median_free_path_nm": 170, "median_speed_km_per_s": 2.2, "median_lifetime_ps": 72, "percent_of_heat_capacity_that_carries_half_the_heat": 0.86}, "frequency_below_which_heat_is_carried_cm-1": {"50%": 36, "90%": 95}, "percent_of_heat_by_frequency_cm-1": {"0 to 20": 15, "20 to 40": 42, "40 to 60": 20, "60 to 80": 8, "80 to 100": 7, "100 to 120": 4, "over 120": 4}, "percent_of_heat_by_branch": {"1": 28, "2": 23, "3": 23, "4": 3, "5": 2, "6": 2, "7 to 36": 20}, "modes_that_carry_the_most_heat": [{"branch": 3, "at": "q = (0, 1/5, 1/9)", "equivalent_wavevectors": 4, "frequency_cm-1": 33, "speed_km_per_s": 4.2, "lifetime_ps": 150, "percent_of_heat": 2.7}, {"branch": 3, "at": "q = (0, 1/5, 0)", "equivalent_wavevectors": 2, "frequency_cm-1": 24, "speed_km_per_s": 4.3, "lifetime_ps": 220, "percent_of_heat": 2.5}, {"branch": 3, "at": "q = (1/9, 1/5, 0)", "equivalent_wavevectors": 4, "frequency_cm-1": 33, "speed_km_per_s": 4.2, "lifetime_ps": 140, "percent_of_heat": 2.5}, {"branch": 3, "at": "q = (0, 0, 1/9)", "equivalent_wavevectors": 2, "frequency_cm-1": 26, "speed_km_per_s": 4.5, "lifetime_ps": 180, "percent_of_heat": 2.2}, {"branch": 3, "at": "q = (1/9, 0, 0)", "equivalent_wavevectors": 2, "frequency_cm-1": 26, "speed_km_per_s": 4.6, "lifetime_ps": 160, "percent_of_heat": 1.9}, {"branch": 3, "at": "q = (1/9, 0, −1/9)", "equivalent_wavevectors": 2, "frequency_cm-1": 26, "speed_km_per_s": 4.0, "lifetime_ps": 180, "percent_of_heat": 1.7}, {"branch": 3, "at": "q = (1/9, 1/5, −1/9)", "equivalent_wavevectors": 4, "frequency_cm-1": 38, "speed_km_per_s": 4.4, "lifetime_ps": 72, "percent_of_heat": 1.4}, {"branch": 1, "at": "q = (0, 1/5, 1/9)", "equivalent_wavevectors": 4, "frequency_cm-1": 16, "speed_km_per_s": 2.4, "lifetime_ps": 240, "percent_of_heat": 1.4}], "heat_capacity_weighted_anharmonic_linewidth_percent_of_frequency": 1.1, "cubic_forces_at_classical_thermal_displacements_percent_of_harmonic": 22, "four_phonon_percent_of_heat_carrying_phonons_scattering": 16, "tunnelling_percent_of_conductivity": null}, "ground_state": {"method": "r²SCAN", "program": "dft", "energy_above_hull_meV_per_atom": 10, "magnetic_order": "antiferromagnetic"}, "notes_on_the_results": {"notes": ["The forces are those of the antiferromagnetic state that was calculated, at 0 K. Its spins then have less symmetry than the crystal, so the fit averages the force constants over their domains, and misses the harmonic forces by 0.7%. Heat that the spins carry is left out, and so is their scattering of phonons. That scattering would lower the lattice's part, above all where the spins are disordered. In our test at 300 K, MnF₂, MnO and MnTe, and NiO and Fe₂O₃ with a U, came out at 0.7 to 1.4 times their measured conductivities, but Cr₂O₃ at 3.4 times.", "The conductivity would be 20% higher without four-phonon scattering, and 1% lower in the relaxation-time approximation.", "Our own correction for the longest sound waves, which phono3py's mesh samples poorly, gives 12% of the conductivity.", "The grains' walls are taken to scatter every phonon. The conductivity in grains includes 0.23 W/(m K) of tunnelling, which was calculated again with the walls' scattering added to the modes' widths. The values by axis within one grain include tunnelling.", "By the fitted force constants, the lowest optical mode at Γ is 52 cm⁻¹, moving the atoms mostly along b, with 51% of its kinetic energy on Se (20% on Se3 and 16% on Se2), 33% on Zn (17% on Zn1 and 16% on Zn2) and 16% on Mn; and the lowest mode of the waves that double the cell, at q = (0, 0, 1/2), is 41 cm⁻¹, moving the atoms mostly along a, with 53% of its kinetic energy on Se (19% on Se3 and 17% on Se2), 33% on Zn (17% on Zn2 and 16% on Zn1) and 14% on Mn. A mode can be low because its atoms are heavy, so these shares needn't show which atom is held most loosely.", "A separate calculation of its harmonic spectrum, by frozen waves, found no imaginary mode at its own wavevectors.", "The remaining notes are on the crystal's structure and ground state.", "Without a U, the gap in r²SCAN of a compound with moments on an open d shell can be several times too narrow."]}, "run_times": {"this_property": ["Drawing of randomly displaced supercells: 2 s on 4 vCPUs (AMD EPYC).", "r²SCAN single point, 74 runs (spin-polarised): from 32 s (72 atoms, 4 k-points) to 4.0 min (120 atoms, 6 k-points) on 16 vCPUs, summing to 1.9 h.", "PBEsol+U single point, 2 runs (24 atoms, spin-polarised): 19 s (24 k-points) and 58 s (80 k-points) on 16 vCPUs (AMD EPYC).", "PBEsol+U relaxation (24 atoms, 24 k-points, spin-polarised, 4 steps): 24 s on 16 vCPUs (AMD EPYC).", "PBEsol+U single point with band energies, 2 runs (24 atoms, 80 k-points, spin-polarised): 47 s (bands at 7 k-points) and 2.1 min (bands at 103 k-points) on 16 vCPUs (AMD EPYC).", "PBEsol+U DFPT permittivity and Born charges with their ground state (24 atoms, 32 k-points, 110-point k-mesh for the density and further k-points of its own for the field's response, spin-polarised): 4.2 min on 32 vCPUs (AMD EPYC).", "phono3py and FourPhonon, phonon Boltzmann transport with three-phonon scattering and randomly sampled four-phonon processes, after a fit of force constants to given forces (12 atoms, 810 three-phonon q-points): 11 min on 16 vCPUs (AMD EPYC).", "Together these used 37 vCPU-hours."]}}